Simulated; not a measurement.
{"formula": "AgInO2", "space_group": "P6_3/mmc", "property": "shifts of the vibrations at Γ with pressure", "method": {"name": "harmonic modes at Γ, from force constants by perturbation theory in r²SCAN, in cells with 2% less and more volume, with the shape and atoms relaxed", "program": "The DFT code, with our own scripts for the modes and their slopes", "known_error": "In our tests on 14 insulators without moments, half of 62 measured slopes, all under 10 cm⁻¹ per GPa, were met within 0.4, and nine in ten within 1.1."}, "notes": ["A Grüneisen parameter is −d ln ν/d ln V, and a slope is that times the frequency over the bulk modulus, both at zero pressure and 0 K.", "Under 50 cm⁻¹ neither a Grüneisen parameter nor a slope counts as a value, since a small error in the forces can change them much.", "In our tests, two codes' Grüneisen parameters differed by up to 0.15 for lines above 170 cm⁻¹, and mostly by up to 0.4 for those from 90 to 150, and none under 90 was compared. For a line near 90 cm⁻¹ that pressure softens fast, they were −5.9 and −4.4.", "Polar modes are taken at their transverse frequencies.", "The remaining notes are on the crystal's structure and ground state.", "r²SCAN puts Cu's and Ag's filled d levels too high, so such a compound's gap is typically 0.8 to 1.5 eV too narrow, and can close."], "values": {"highest_mode_slope_cm-1_per_GPa": 7.0, "highest_mode_gruneisen_parameter": 1.32, "least_gruneisen_parameter_of_modes_from_50_cm-1": -0.7, "modes": [{"frequency_cm-1": 26, "symmetry": "E2u", "allowed_in": "neither Raman nor infrared", "gruneisen_parameter": null, "slope_cm-1_per_GPa": null, "kinetic_energy_and_motion": "In 79%, O 21%"}, {"frequency_cm-1": 61, "symmetry": "E2g", "allowed_in": "Raman", "gruneisen_parameter": -0.7, "slope_cm-1_per_GPa": -0.4, "kinetic_energy_and_motion": "Ag 100%"}, {"frequency_cm-1": 81, "symmetry": "E1u", "allowed_in": "infrared", "gruneisen_parameter": -0.7, "slope_cm-1_per_GPa": -0.5, "kinetic_energy_and_motion": "Ag 57%, In 37%"}, {"frequency_cm-1": 158, "symmetry": "B2u", "allowed_in": "neither Raman nor infrared", "gruneisen_parameter": 1.5, "slope_cm-1_per_GPa": 1.9, "kinetic_energy_and_motion": "In 92%"}, {"frequency_cm-1": 172, "symmetry": "B1g", "allowed_in": "neither Raman nor infrared", "gruneisen_parameter": 1.34, "slope_cm-1_per_GPa": 1.9, "kinetic_energy_and_motion": "Ag 93%"}, {"frequency_cm-1": 239, "symmetry": "A2u", "allowed_in": "infrared", "gruneisen_parameter": 1.3, "slope_cm-1_per_GPa": 2.5, "kinetic_energy_and_motion": "In 50%, Ag 49%"}, {"frequency_cm-1": 341, "symmetry": "E1g", "allowed_in": "Raman", "gruneisen_parameter": 1.2, "slope_cm-1_per_GPa": 3.4, "kinetic_energy_and_motion": "O 100%; stretches In–O"}, {"frequency_cm-1": 351, "symmetry": "E2u", "allowed_in": "neither Raman nor infrared", "gruneisen_parameter": 1.71, "slope_cm-1_per_GPa": 4.9, "kinetic_energy_and_motion": "O 79%, In 21%; stretches In–O"}, {"frequency_cm-1": 357, "symmetry": "E2g", "allowed_in": "Raman", "gruneisen_parameter": 1.14, "slope_cm-1_per_GPa": 3.3, "kinetic_energy_and_motion": "O 100%; stretches In–O"}, {"frequency_cm-1": 364, "symmetry": "E1u", "allowed_in": "infrared", "gruneisen_parameter": 1.6, "slope_cm-1_per_GPa": 4.8, "kinetic_energy_and_motion": "O 81%, In 18%; stretches In–O"}, {"frequency_cm-1": 523, "symmetry": "A2u", "allowed_in": "infrared", "gruneisen_parameter": 1.71, "slope_cm-1_per_GPa": 7.3, "kinetic_energy_and_motion": "O 87%; stretches Ag–O and In–O"}, {"frequency_cm-1": 606, "symmetry": "B2u", "allowed_in": "neither Raman nor infrared", "gruneisen_parameter": 1.37, "slope_cm-1_per_GPa": 6.8, "kinetic_energy_and_motion": "O 92%; stretches Ag–O and In–O"}, {"frequency_cm-1": 612, "symmetry": "A1g", "allowed_in": "Raman", "gruneisen_parameter": 1.33, "slope_cm-1_per_GPa": 6.6, "kinetic_energy_and_motion": "O 100%; stretches Ag–O and In–O"}, {"frequency_cm-1": 648, "symmetry": "B1g", "allowed_in": "neither Raman nor infrared", "gruneisen_parameter": 1.32, "slope_cm-1_per_GPa": 7.0, "kinetic_energy_and_motion": "O 93%; stretches Ag–O"}], "bulk_modulus_GPa": 123, "percent_change_of_axes_for_1_percent_of_volume": {"a": 0.43, "c": 0.15}}, "structure": {"cell": {"a": 3.284, "c": 12.636}, "sites": [["Ag", "2c", "1/3", "2/3", 0.25], ["In", "2a", 0, 0, 0], ["O", "4f", "1/3", "2/3", 0.0851]], "relaxed_in": "r²SCAN", "starting_structure": "a calculated one from the Open Quantum Materials Database"}, "ground_state": {"method": "r²SCAN", "program": "dft", "energy_above_hull_meV_per_atom": 0, "magnetic_order": "none"}, "notes_on_the_results": {"notes": ["A separate calculation of its harmonic spectrum, by frozen waves, found no imaginary mode at its own wavevectors."]}, "run_times": {"this_property": ["r²SCAN relaxation in a fixed cell, 5 runs (8 atoms, 363 k-points): from 5 s (2 steps) to 7 s (3 steps) on 4 vCPUs (AMD EPYC), summing to 29 s.", "r²SCAN DFPT Γ-point phonons with their ground state, 3 runs (8 atoms, 192 k-points): 19 to 21 s each on 16 vCPUs (Intel Xeon), summing to 60 s.", "Together these used 18 vCPU-minutes."]}}